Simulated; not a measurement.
{"fragment": "CH2C(CH)CH2", "formula": "C4H5", "face": "Mo(111)", "about": "Part of a network of reactions for the thermal atomic layer deposition of Mo on itself. The slab was cut from the crystal at rev-vdW-DF2's lattice (a = 3.149 Å), and is 9.7 Å thick, with its lowest 50% of atoms held. In rev-vdW-DF2 its surface energy is 8% above that of the lowest face that was tried, (110). In rev-vdW-DF2's tests of this slab with Cl, CO and an adatom, a finer k-mesh than the energies' moved an energy of adsorption by up to 0.03 eV (1.5%), a wider cell (where the site was the same) by 0.010 eV (0.6%), and more held layers by 0.06 eV (3.7%), where the percentages are of those energies' mean size.", "method": "Plane-wave PAW DFT. rev-vdW-DF2 made the structures and vibrations, from starts that learned potentials proposed, and r²SCAN+rVV10, optB88-vdW and RPBE are single points on those structures. optB88-vdW is close kin to rev-vdW-DF2, so their agreement shows little, and RPBE has no dispersion, so it binds large fragments too weakly. A star marks what is adsorbed. Each fragment is alone in its cell on a clean face, where a film that grows is crowded and rough. Energies are electronic, with no zero-point energy unless they say so. The slab is Mo84, with its lowest 42 atoms held, in a cell of 1.20 nm² by 25 Å, with a dipole correction. Its k-mesh is 2×2 shifted for structures and 3×3 shifted for energies, which are extrapolated from a Gaussian smearing of 0.2 eV. Each energy had a search for lower electronic states. rev-vdW-DF2's also tested for a magnet, and the other methods have spin only where it found one. Free molecules and solids were relaxed in rev-vdW-DF2 too, in cells and meshes of their own, and each method has one cutoff for them and the slab. Atoms count as bonded within 1.22 times the sum of their covalent radii plus 0.1 Å, and hollows of different stacking aren't told apart. Wavenumbers are with the slab held still, so by the reduced mass the stretch of a bond to one of its atoms is too low, by up to about half where that atom is much the lighter.", "search": "The learned potential PET-MAD relaxed 112 starts, which were made by docking it at random sites. It then tried 64 changes to the lowest. Another learned potential relaxed 144 more starts. DFT relaxed 5 of the proposed structures.", "known_errors": ["Against 9 binding energies of H, O and small molecules on Ru, Rh and Ir, derived from measurements, the mean absolute error was 0.33 eV (29% of the mean size) in rev-vdW-DF2, 0.49 (43%) in r²SCAN+rVV10, 0.33 (29%) in optB88-vdW and 0.29 (25%) in RPBE. In rev-vdW-DF2, all of them were too strong. RPBE's error is mostly that of NH₃ and two alkanes, which it binds too weakly or not at all. In rev-vdW-DF2, 7 differences between them of over 0.2 eV (0.61 on average) were 25% off, and 100% had the right sign. So rev-vdW-DF2 missed our pass mark (0.2 eV and 25%, with differences under 50% off and 85% right in sign). Trends between faces are barely tested. No measured case had a halogen, a precursor or a large ligand, or was on Mo or a compound.", "A random 75 early fragments were searched again, about three times as hard and from another seed. In rev-vdW-DF2 that found a state over 0.1 eV lower (3% of a mean formation energy) in 6 of them, by at most 0.8 eV. The larger ones among them had had about 50 to 65 starts on PET-MAD, where later ones have 112."], "first_starts_that_became_something_else_on_PET-MAD": {"cyclo[C(CH)CH2CH2]*": 2, "cyclo[C(CH2)CH2CH]*": 1}, "formation_energy_eV": {"reaction": "4 CH4(g) → CH2C(CH)CH2* + 5.5 H2(g)", "rev-vdW-DF2": 2.8, "r²SCAN+rVV10": 3.09, "optB88-vdW": 2.84, "RPBE": 4.26, "range": "1.46 eV, 45% of their mean size (0.29 eV without RPBE)", "signs": "agree"}, "in_rev-vdW-DF2": {"bonded": "C to 2 Mo (×3); C to 1 Mo", "bonds_to_the_slab_Å": {"C1–Mo(s)": [2.17, 2.33], "C3–Mo(s)": [2.43, 2.51], "C4–Mo(s)": [2.22], "C7–Mo(s)": [2.28, 2.4]}, "own_bonds_Å": {"C1–H2": 1.1, "C1–C3": 1.44, "C3–C4": 1.45, "C4–H5": 1.09, "C4–H6": 1.1, "C3–C7": 1.48, "C7–H8": 1.1, "C7–H9": 1.11}, "bader_charge_e": -1.26, "bader_charges_e": {"C1": -0.56, "H2": 0.01, "C3": -0.12, "C4": -0.28, "H5": 0.03, "H6": 0.02, "C7": -0.38, "H8": 0.03, "H9": 0.0}, "work_function_eV": {"clean": 4.27, "with_it": 4.13}, "d_band_centre_of_the_bonded_atoms_when_clean_eV": -0.12, "largest_move_of_a_slab_atom_Å": 0.17, "wavenumbers_cm-1": "151 152 189 292 325 359 449 527 539 568 611 727 785 842 928 976 1045 1056 1261 1292 1361 1393 2861 2888 2953 2968 3080", "poses_and_their_eV_above_it_on_the_structures_mesh": [["C to 2 Mo (×3); C to 1 Mo", 0.0], ["C to 3 Mo; C to 1 Mo (×2); C to 2 Mo; H to 1 Mo", 0.24], ["C to 3 Mo; C to 1 Mo (×2); C to 2 Mo; H to 1 Mo", 0.26]], "structure_Å": "C1 0.00 0.00 1.22; H2 0.96 -0.49 1.43; C3 -1.12 -0.71 1.75; C4 -1.00 -2.06 2.27; H5 -1.86 -2.49 2.79; H6 -0.03 -2.32 2.72; C7 -2.45 -0.06 1.63; H8 -2.45 0.94 2.10; H9 -3.25 -0.71 2.06; Mo(s) -1.49 -0.10 -0.57; Mo(s) 0.30 1.83 0.09; Mo(s) -0.58 -2.57 0.15; Mo(s) -4.00 0.42 0.03"}, "run_times": ["a search for a fragment's poses with the learned potential PET-MAD (93 atoms): 531 s on 16 vCPUs (Intel Xeon).", "relaxations with a learned potential, and not DFT (93 atoms): 20 s on one shared H100.", "rev-vdW-DF2 relaxation of a slab, 6 runs (84 to 93 atoms): 71 to 726 s each on 16 vCPUs (AMD EPYC, Intel Xeon).", "rev-vdW-DF2 single point on a slab, with a search for lower electronic states, 3 runs (84 to 93 atoms): 55 to 1,745 s each on 16 vCPUs (AMD EPYC, Intel Xeon).", "r²SCAN+rVV10 single point on a slab, with a search for lower electronic states, 2 runs (84 to 93 atoms): 183 to 725 s each on 16 vCPUs (AMD EPYC, Intel Xeon).", "optB88-vdW single point on a slab, with a search for lower electronic states, 2 runs (84 to 93 atoms): 81 to 90 s each on 16 vCPUs (AMD EPYC, Intel Xeon).", "RPBE single point on a slab, with a search for lower electronic states, 2 runs (84 to 93 atoms): 65 to 168 s each on 16 vCPUs (AMD EPYC, Intel Xeon).", "rev-vdW-DF2 force constants of an adsorbate by finite differences in the DFT code, 2 runs (93 atoms): 545 to 704 s each on 16 vCPUs (AMD EPYC)."]}